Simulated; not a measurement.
{"formula": "SrInGe", "space_group": "C2/m", "property": "relaxed structure and formation energy", "method": {"name": "r²SCAN", "program": "dft", "known_error": "On alloys and other crystals with few anions or none in our tests, it missed measured formation enthalpies by 0.05 eV per atom and volumes by 1.5% on average. Its competing phases and elements may have used any of our builds. Put on one zero, their energies agreed within 0.13 meV per atom in nine of ten, but about one magnetic run in fifty ended in another state."}, "notes": ["A learned potential took the relaxation's first steps, and DFT finished it. No distortion of lower symmetry was looked for, except any that an order of spins or orbitals brings, so the crystal may be unstable against one.", "The hull is built from a list of measured and predicted phases of these elements, in the same method. Most of those were relaxed by a learned potential and then loosely by DFT, which in a few left the potential's cell as it was.", "The states at the Fermi level are averaged over about 0.1 eV.", "The formation energy is relative to fcc Sr (ferromagnetic in r²SCAN, unlike the real metal; the moments lower that metal by about 8 meV per Sr atom), tetragonal In and diamond Ge."], "structure": {"cell": {"a": 11.626, "b": 4.411, "c": 7.69, "beta": 124.23}, "sites": [["Sr", "4i", 0.0615, 0, 0.326], ["In", "4i", 0.338, 0, 0.9317], ["Ge", "4i", 0.3236, 0, 0.2895]], "relaxed_in": "r²SCAN", "before_relaxation": {"source": "a calculated one from the Alexandria database", "space_group": "C2/m", "cell": {"a": 11.728, "b": 4.539, "c": 7.67, "beta": 125.69}, "sites": [["Sr", "4i", 0.0631, 0, 0.3214], ["In", "4i", 0.3327, 0, 0.925], ["Ge", "4i", 0.3339, 0, 0.3032]]}}, "values": {"formation_energy_eV_per_atom": -0.568, "energy_above_hull_meV_per_atom": 29, "cohesive_energy_eV_per_atom": 3.26, "band_gap_eV": 0.0, "states_at_fermi_level_per_eV_per_atom": 0.19, "unenhanced_sommerfeld_coefficient_mJ_per_K2_per_mol_of_atoms": 0.44, "density_g_per_cm3": 5.6, "volume_Å3_per_atom": 27.17, "magnetic_order": "none", "dimensions_of_bonding": 3, "is_polar": false, "nearest_neighbours_Å": {"In–Ge": 2.77, "Sr–Ge": 3.21}, "neighbours": {"Sr": "5 Ge (1 at 3.21, 2 at 3.31 and 2 at 3.42 Å), 6 In at 3.46 to 3.90 Å and 1 Sr at 3.68 Å", "In": "3 Ge (2 at 2.77 and 1 at 2.85 Å), 3 In (1 at 3.29 and 2 at 3.55 Å) and 6 Sr at 3.46 to 3.90 Å", "Ge": "3 In (2 at 2.77 and 1 at 2.85 Å) and 5 Sr (1 at 3.21, 2 at 3.31 and 2 at 3.42 Å)"}, "shortest_distances_of_other_pairs_Å": {"Ge–Ge": 3.52}, "lowest_mixture_of_other_formulas": [{"formula": "SrGe2", "space_group": "P-3m1", "share_of_atoms": 0.5, "formation_energy_eV_per_atom": -0.572, "structure_is_from": "the Materials Project"}, {"formula": "SrIn2", "space_group": "P6_3/mmc", "share_of_atoms": 0.5, "formation_energy_eV_per_atom": -0.621, "structure_is_from": "the Materials Project"}], "energy_above_that_mixture_meV_per_atom": 29}, "notes_on_the_results": {"notes": ["Another structure of this formula, one built by analogy with a form of SrGaGe, in space group P6_3/mmc, lies 13 meV per atom below the crystal. That structure has a formation energy of −0.581 eV per atom and 28.2 Å³ per atom, and is listed with 12 atoms in its primitive cell. On its own mesh of k-points, that structure's gap is zero in r²SCAN.", "No moments survive from a start with parallel spins.", "Its electrons could fill whole bands, but these overlap the next by at least 0.86 eV."]}, "run_times": {"relaxation_and_ground_state": ["The learned potential PET-MAD, first guess at the structure, which DFT may not use (6 atoms): 11 s on 4 vCPUs (AMD EPYC).", "r²SCAN single point, 4 runs (6 atoms): from 7 s (200 k-points, light settings) to 17 s (540 k-points) on 4 vCPUs (AMD EPYC), summing to 45 s.", "r²SCAN relaxation (6 atoms, 240 k-points, 5 steps): 8 s on 16 vCPUs (AMD EPYC).", "r²SCAN single point with band energies (6 atoms, 288 k-points, bands at 386 k-points): 8 s on 16 vCPUs (AMD EPYC).", "Together these used 8.0 vCPU-minutes."]}}